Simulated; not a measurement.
{"formula": "YAgCdF6", "space_group": "P4_2nm", "property": "refractive index and optical absorption", "method": {"name": "r²SCAN by independent particles, moved to HSE06's gap, without excitons, local fields, phonons or spin–orbit coupling", "program": "dft", "known_error": "In our tests on 54 crystals with direct gaps over 1.2 eV, it missed the refractive index measured below the gap by 3% on average, while Abbe numbers were about a quarter too high, and absorption near the edge was often only half the measured."}, "notes": ["The onsets rest on HSE06's gap, which is too narrow in such halides, and leave out excitons, which lower a real edge and so take back part of that error. In our tests on five, that gap lay from 1.5 eV under the measured edge of absorption to 0.3 above it.", "The remaining notes are on the crystal's structure and ground state.", "r²SCAN puts Cu's and Ag's filled d levels too high, so such a compound's gap is typically 1 to 2 eV too narrow, and can close."], "caution": "Some of these results are doubtful; see the notes after them.", "structure": {"cell": {"a": 5.254, "c": 10.695}, "sites": [["Ag", "2a", 0, 0, 0], ["Y", "2a", 0, 0, 0.3328], ["Cd", "2a", 0, 0, 0.6673], ["F", "4c", 0.1798, 0.1798, 0.4962], ["F", "4c", 0.204, 0.204, 0.1869], ["F", "4c", 0.208, 0.208, 0.8186]], "relaxed_in": "r²SCAN", "starting_structure": "a calculated one from the Alexandria database"}, "values": {"refractive_index_at_long_wavelengths": 1.51, "electronic_permittivity": 2.27, "refractive_index_at_589_nm": 1.52, "refractive_index_at_589_nm_by_polarisation": {"across c": 1.51, "along c": 1.54}, "birefringence_at_long_wavelengths": 0.023, "birefringence_at_589_nm": 0.024, "abbe_number": 66, "onset_of_direct_absorption_at_1_per_μm_eV": 4.99, "onset_above_band_gap_eV": 0.85, "onset_of_direct_absorption_at_10_per_μm_eV": 7.73, "direct_absorption_at_589_nm_per_μm": 0, "efficiency_of_an_ideal_solar_cell_0.5_μm_thick_by_direct_absorption_percent": 0.0}, "ground_state": {"method": "r²SCAN", "program": "dft", "energy_above_hull_meV_per_atom": 99, "magnetic_order": "none"}, "notes_on_the_results": {"notes": ["Every transition is moved up by 1.55 eV, which makes the least direct gap 4.29 eV, as in HSE06. The band gap in HSE06 is 4.14 eV, and without phonons nothing is absorbed between the two.", "The transition across r²SCAN's least direct gap, at Γ, is forbidden or nearly so: its Kane energy 2|p|²/m is under 0.01 eV. No transition at that point up to 3.0 eV higher has a mean Kane energy of 1 eV.", "Direct absorption that is under 1 per μm, but can still matter in a thick piece, begins at the least direct gap of 4.29 eV.", "The polarisations' onsets lie close together: their spread, from where one reaches 1 per μm to where all do, is 0.07 eV.", "Up to 11 eV, the mean ε₂, smoothed by 0.1 eV, has a peak of 1.5 at 10.1 eV.", "Spin–orbit coupling, which is left out, narrows the band gap by 0.06 eV, and may move the onsets by as much."]}, "run_times": {"this_property": ["HSE06 single point with band energies (18 atoms, 75 k-points, bands at 5 k-points): 43 s on 16 vCPUs (Intel Xeon).", "r²SCAN single point with independent-particle optics (18 atoms, 64 k-points, 163 bands, k·p interpolation between the k-points): 86 s on 4 vCPUs (Intel Xeon).", "r²SCAN single point with independent-particle optics (18 atoms, 64 k-points, 1 k-point for the optics, 41 empty bands): 31 s on 4 vCPUs (Intel Xeon).", "Together these used 19 vCPU-minutes."]}}